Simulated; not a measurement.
{"material": "Pm-3n Nb₃Au(111) on P6₃/mcm Ti₅Si₃(0001)", "family": "joints between two conductors", "design": {"substrate": "Ti5Si3", "film": "Nb3Au", "fit": 1}, "method": "One abrupt interface between two stoichiometric slabs in vacuum, at 0 K, with the film strained to the substrate. Indices are on the axes of each space group's standard setting. Each crystal was relaxed beforehand in r²SCAN+rVV10 in VASP. The learned potential PET-MAD ranked its faces and endings, and with D3 chose the arrangement, and but for magnetic metals and some other magnets set the film's thinning and inner displacements and each slab's far face, which DFT holds as they are. r²SCAN+rVV10 in our DFT code (PAW, 480 eV, dipole correction) relaxed up to 6 Å on each side of the interface, and the same atoms of each slab alone, for up to three pairs of endings. The values are those of the pair with the highest work of separation less the cost of its two cuts, which is the potential's less what the bare slabs gain in DFT.", "check_against_measurements": {"summary": "The works were compared with published values for 30 pairs. The 6 pairs of solid elements, whose values rest on estimated surface energies, were 0.27 J/m² off (root mean square), but the 24 of a metal on a carbide, nitride or boride, mostly measured as liquid drops and then raised by 28% (the median by which the solid metals' calculated surface energies exceed their liquids' measured surface tensions), were 1.3 J/m² too high on average, and their differences hardly beat predicting none (1.15 against 1.26 J/m²). The work functions of 41 faces, nearly all of elements, were 0.31 eV off, and 0.11 eV too low on average. Works between other compounds, and the distance, are unchecked. About a fifth of the library was added after this comparison: most of its magnets, ordered alloys and semimetals, every crystal of over 24 atoms, and those with Pr, Nd or a noble gas.", "properties": {"work of separation": {"bar": "missed, with an error in a change of 1.18 J/m², against a bar of 0.45 and 1.44 for predicting no change", "least_change_taken_as_resolved": "1.45 J/m²"}, "contact potential": {"bar": "missed, with an error in a change of 0.41 eV, against a bar of 0.30 and 0.82 for predicting no change", "least_change_taken_as_resolved": "0.45 eV"}}}, "warnings": ["Nothing tests how far the two crystals would react in time, or whether this interface could be grown. Other faces, endings or oxygen contents can give very different values."], "substrate": {"formula": "Ti5Si3", "space_group": "P6_3/mcm", "lattice_lengths_A": [7.44, 7.44, 5.104], "face": "(0001)", "cells_in_the_ending": 1, "outer_planes_before_relaxing": "Ti₃Si₃, Ti₂ at 1.3 Å, Ti₃Si₃ at 2.6 Å", "on_the_relaxed_bare_face": "each element's outermost atom lies at a depth of 0.0 Å for Si and 0.2 Å for Ti", "bare_work_function_eV": 4.41}, "film": {"formula": "Nb3Au", "space_group": "Pm-3n", "lattice_lengths_A": [5.203, 5.203, 5.203], "face": "(111)", "cells_in_the_ending": 1, "outer_planes_before_relaxing": "Nb₃, Au at 0.8 Å, Nb₃ at 1.5 Å, Au at 2.3 Å", "on_the_relaxed_bare_face": "each element's outermost atom lies at a depth of 0.0 Å for Nb and 0.4 Å for Au", "note": "The lattice lengths are the unstrained crystal's, and the bare levels the strained film's.", "bare_work_function_eV": 4.0}, "fit": "1 cell of Nb₃Au(111) on 1 of Ti₅Si₃(0001), with [1-10] along [11-20], in 47.9 Å² and 72 atoms; the film is strained by +1.1% and +1.1% in the plane and −1.7% along its normal", "values": {"work_of_separation_J_per_m2": 4.45, "shortest_distance_across_A": 2.51, "contact_potential_eV": -0.41}, "standard_errors": {"work_of_separation_J_per_m2": 0.01, "contact_potential_eV": 0.75, "shortest_distance_across_A": 0.05}, "definitions": {"work_of_separation_J_per_m2": "The energy to part the interface into two relaxed slabs, with the film still strained.", "shortest_distance_across_A": "The shortest distance between an atom of the substrate and one of the film.", "contact_potential_eV": "The film's work function less the substrate's, on the bare faces that join.", "standard_errors": "Rough allowances for tied endings, a field in a slab, charge in r²SCAN's bands or a semimetal's gap on the k-mesh. They aren't statistical, and leave out the method's own error."}, "search": ["the learned potential PET-MAD, with D3's dispersion, relaxed 128 placings of 6 pairs of endings, and has a work of separation of 4.75 J/m² for this one", "Ti₅Si₃ ends, before relaxing and in one cell of its face, in Ti₃Si₃, Ti₂ at 1.3 Å, Ti₃Si₃ at 2.6 Å", "Nb₃Au ends, before relaxing and in one cell of its face, in Nb₃, Au at 0.8 Å, Nb₃ at 1.5 Å, Au at 2.3 Å"], "other_endings": ["in the same DFT with Ti₅Si₃ ending in Ti₂, Ti₃Si₃ at 1.3 Å, Ti₂ at 2.6 Å, which ranks 0.04 J/m² behind: contact potential +1.09 eV and work of separation 4.43 J/m², with a bare work function of 2.91 eV for Ti₅Si₃ and Au–Ti nearest across (its joined cell's furthest atom, of Au, moved 0.44 Å)", "in the same DFT with Ti₅Si₃ ending in Ti, Ti₃Si₃ at 1.3 Å, Ti₂ at 2.6 Å (the cut goes through a plane of Ti₂, and leaves it partly filled, with Ti), which ranks 0.19 J/m² behind: contact potential +0.75 eV and work of separation 4.32 J/m², with a bare work function of 3.25 eV for Ti₅Si₃ and Nb–Si nearest across (its joined cell's furthest atom, of Si, moved 0.29 Å)", "another pair of endings ties with the first, in this ranking or in the potential's alone, so its values could have come first"], "bonding": "shortest distance across 2.51 Å (Au–Si, the film's atom first); contacts within 1.17 times their covalent radii and 0.7 Å of both atoms' shortest: Au–Si 2.1 per nm² at 2.51 Å, Nb–Si 20.9 per nm² at 2.55–3.09 Å, Nb–Ti 18.8 per nm² at 2.58–3.25 Å, Au–Ti 4.2 per nm² at 3.06 Å", "structure": {"cell_A": [[7.44, 0.0, 0.0], [-3.72, 6.443, 0.0], [0.0, 0.0, 38.4]], "symbols": "Ti Ti Ti Ti Ti Si Si Si Ti Ti Ti Ti Ti Si Si Si Ti Ti Ti Ti Ti Si Si Si Ti Ti Ti Ti Ti Si Si Si Ti Ti Ti Ti Ti Si Si Si Au Nb Nb Nb Au Nb Nb Nb Au Nb Nb Nb Au Nb Nb Nb Au Nb Nb Nb Au Nb Nb Nb Au Nb Nb Nb Au Nb Nb Nb", "substrate_atoms": 40, "positions_from_the_learned_potential_A": [[3.72, 2.15, 7.32], [-0.0, 4.29, 7.31], [-2.8, 4.85, 8.73], [5.59, 0.0, 8.73], [0.92, 1.6, 8.73], [5.97, 2.55, 8.49], [2.94, 0.0, 8.49], [2.25, 3.9, 8.49], [-0.0, 4.3, 9.81], [3.72, 2.15, 9.81], [6.51, 1.61, 11.11], [-1.86, 6.44, 11.11], [2.79, 4.83, 11.11], [5.18, 3.91, 11.15], [0.8, 6.44, 11.15], [1.46, 2.53, 11.15], [3.72, 2.15, 12.39], [-0.0, 4.29, 12.39], [4.65, 4.83, 13.67], [1.86, 6.44, 13.67], [0.93, 1.61, 13.67], [-1.46, 2.53, 13.67], [-0.8, 6.44, 13.67], [2.26, 3.92, 13.67], [-0.01, 4.3, 14.95], [3.74, 2.16, 14.95], [6.53, 1.56, 16.14], [-1.87, 6.43, 16.23], [2.81, 4.83, 16.18], [-2.23, 3.89, 16.28], [4.49, 0.0, 16.22], [1.46, 2.52, 16.15], [3.61, 2.23, 17.56], [0.15, 4.24, 17.58], [4.63, 4.87, 18.76], [1.95, 6.35, 18.57], [1.01, 1.61, 18.66], [5.98, 2.46, 18.56], [-0.68, 6.42, 18.71], [2.21, 3.9, 19.51], [5.92, 2.27, 31.09], [1.17, 5.84, 30.4], [1.48, 2.81, 30.4], [3.94, 4.6, 30.4], [2.2, 0.12, 29.91], [6.78, 0.53, 29.11], [-0.44, 3.88, 29.11], [3.98, 2.39, 29.11], [2.2, 4.42, 28.16], [1.26, 1.73, 27.69], [-2.43, 4.94, 27.7], [4.06, 0.14, 27.7], [5.92, 2.26, 26.92], [3.17, 2.74, 26.14], [3.17, 6.09, 26.14], [0.27, 4.41, 26.15], [2.2, 0.12, 25.44], [4.97, 3.94, 24.73], [4.99, 0.61, 24.67], [0.34, 2.26, 24.71], [2.2, 4.37, 23.99], [-0.55, 4.95, 23.21], [3.14, 1.68, 23.19], [0.31, 0.03, 23.26], [5.85, 2.35, 22.55], [1.38, 5.93, 21.63], [1.29, 2.78, 21.78], [3.97, 4.34, 21.68], [2.12, 0.07, 21.04], [6.95, 0.82, 20.58], [-0.45, 4.08, 20.26], [4.01, 2.06, 20.24]], "relaxed_positions_A": [[3.72, 2.15, 7.32], [-0.0, 4.29, 7.31], [-2.8, 4.85, 8.73], [5.59, 0.0, 8.73], [0.92, 1.6, 8.73], [5.97, 2.55, 8.49], [2.94, 0.0, 8.49], [2.25, 3.9, 8.49], [-0.0, 4.3, 9.81], [3.72, 2.15, 9.81], [6.51, 1.61, 11.11], [-1.86, 6.44, 11.11], [2.79, 4.83, 11.11], [5.18, 3.91, 11.15], [0.8, 6.44, 11.15], [1.46, 2.53, 11.15], [3.72, 2.15, 12.39], [-0.0, 4.29, 12.39], [4.65, 4.83, 13.67], [1.86, 6.44, 13.67], [0.93, 1.61, 13.67], [-1.46, 2.53, 13.67], [-0.8, 6.44, 13.67], [2.26, 3.92, 13.67], [-0.01, 4.29, 14.96], [3.74, 2.15, 14.96], [6.52, 1.57, 16.15], [-1.86, 6.42, 16.23], [2.81, 4.83, 16.19], [-2.23, 3.88, 16.31], [4.5, -0.01, 16.23], [1.46, 2.5, 16.17], [3.63, 2.22, 17.57], [0.16, 4.23, 17.6], [4.66, 4.86, 18.79], [1.97, 6.35, 18.56], [1.04, 1.62, 18.68], [5.98, 2.46, 18.59], [-0.64, 6.41, 18.78], [2.25, 3.91, 19.52], [5.9, 2.28, 31.18], [1.15, 5.86, 30.49], [1.47, 2.82, 30.49], [3.93, 4.62, 30.5], [2.18, 0.13, 30.01], [6.76, 0.54, 29.2], [-0.46, 3.89, 29.2], [3.97, 2.41, 29.2], [2.19, 4.43, 28.25], [1.24, 1.74, 27.79], [-2.45, 4.95, 27.79], [4.05, 0.15, 27.79], [5.9, 2.28, 27.01], [3.16, 2.76, 26.23], [3.15, 6.1, 26.23], [0.25, 4.42, 26.24], [2.19, 0.13, 25.53], [4.96, 3.97, 24.81], [4.95, 0.63, 24.75], [0.36, 2.26, 24.78], [2.18, 4.41, 24.06], [-0.58, 4.99, 23.29], [3.09, 1.7, 23.27], [0.32, 0.06, 23.33], [5.83, 2.37, 22.65], [1.32, 5.93, 21.68], [1.31, 2.8, 21.8], [3.93, 4.39, 21.75], [2.1, 0.07, 21.09], [6.9, 0.86, 20.63], [-0.44, 4.06, 20.29], [4.01, 2.08, 20.29]], "largest_force_eV_per_A": 0.053}, "run_times": ["structure search with the learned potential PET-MAD and D3 (72 atoms): 266 s on 16 vCPUs (Intel Xeon).", "r²SCAN+rVV10 relaxation of a slab in our DFT code, 7 runs (32 to 72 atoms): 112 to 579 s each on 16 vCPUs (Intel Xeon).", "r²SCAN+rVV10 single point of a slab in our DFT code, 7 runs (32 to 72 atoms): 40 to 342 s each on 16 vCPUs (AMD EPYC, Intel Xeon)."]}